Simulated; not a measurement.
{"formula": "Ti2VSe4", "space_group": "Cm", "property": "magnetic ground state among collinear orders", "method": {"name": "r²SCAN", "program": "dft", "known_error": "On insulators without a U in our tests, it told rightly whether a magnet has a net moment or is an antiferromagnet in 124 of 135, missed measured ordered moments by 0.4 μB on average, and gave an order to 9 of 22 that really have none. Its competing phases and elements may have used any of our builds. Put on one zero, their energies agreed within 0.13 meV per atom in nine of ten, but about one magnetic run in fifty ended in another state."}, "notes": ["The moments are spins alone, and a site's is that within a sphere whose radius is about 0.4 of its atom's shortest bond.", "A label such as Ti1 counts that element's sites, in the structure's order."], "caution": "Some of these results are doubtful; see the notes after them.", "structure": {"cell": {"a": 13.542, "b": 3.634, "c": 6.432, "beta": 117.19}, "sites": [["Ti", "2a", 0, 0, 0], ["Ti", "2a", 0.2479, 0, 0.287], ["V", "2a", 0.5045, 0, 0.573], ["Se", "2a", 0.135, 0, 0.8359], ["Se", "2a", 0.3688, 0, 0.7449], ["Se", "2a", 0.6159, 0, 0.32], ["Se", "2a", 0.885, 0, 0.2592]], "relaxed_in": "r²SCAN", "starting_structure": "a calculated one from the Materials Project"}, "values": {"magnetic_order": "antiferromagnetic", "kind_of_order_is_decided_in_this_method": true, "net_moment_μB_per_formula_unit": 0.0, "site_moments_μB": {"Ti1": [0.33, -0.33], "Ti2": [0.92, -0.92], "V": [2.12, -2.12]}, "list_of_orders": [{"order": "the ground state's order (spins opposed in all of the Ti2–V pairs at 3.05 Å, all of the Ti2–Ti2 pairs at 3.63 Å, half of the Ti2–V pairs at 4.61 Å, half at 4.83 Å and none of the Ti2–Ti2 pairs at 6.45 Å)", "energy_meV_per_magnetic_atom": -19.3}, {"order": "spins opposed in all of the Ti2–V pairs at 3.05 Å, all of the Ti2–Ti2 pairs at 3.63 Å, half of the Ti2–V pairs at 4.61 Å, half at 4.83 Å and all of the Ti2–Ti2 pairs at 6.45 Å", "energy_meV_per_magnetic_atom": -14.0}, {"order": "spins opposed in all of the Ti2–V pairs at 3.05 Å, none of the Ti2–Ti2 pairs at 3.63 Å, all of the Ti2–V pairs at 4.61 Å, none at 4.83 Å and all of the Ti2–Ti2 pairs at 6.45 Å", "energy_meV_per_magnetic_atom": -6.3}, {"order": "spins opposed in all of the Ti2–V pairs at 3.05 Å, none of the Ti2–Ti2 pairs at 3.63 Å, all of the Ti2–V pairs at 4.61 Å, all at 4.83 Å and none of the Ti2–Ti2 pairs at 6.45 Å", "energy_meV_per_magnetic_atom": 0}]}, "ground_state": {"method": "r²SCAN", "program": "dft", "energy_above_hull_meV_per_atom": 34}, "notes_on_the_results": {"notes": ["By their coarse meshes of k-points, the list's energies can be several meV off.", "The crystal lies 34 meV per atom above another structure of this formula, one from the Materials Project in space group C2/m.", "Spins are opposed in all of the Ti2–V pairs at 3.10 Å and in all of the Ti2–Ti2 pairs at 3.63 Å.", "This is the lowest state found from 13 collinear starts. The list's distances and energies, per magnetic atom, are from rougher runs with fewer k-points, on the structure relaxed from parallel spins. With the two compared states relaxed and with the full k-points, this state lies 25 meV per magnetic atom below the state that parallel spins led to. Some spins of a parallel start turned over by themselves, so there is no relaxed parallel state to compare with. The list leaves out further states, from +19.2 up. The atoms that count as magnetic here are half of the Ti and all of the V.", "In its magnetic order, a distortion strains the crystal by up to 0.4% and shifts atoms by up to 0.02 Å, which is averaged out in the structure that is given.", "Calculated moments can open a gap as narrow as this crystal's in one that is really a metal, as r²SCAN's do in TaSe₂, though a real gap may also be wider."]}}